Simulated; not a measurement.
{"formula": "RbNaFe2Cl6", "space_group": "C2/c", "property": "orbital make-up of the electronic states", "method": {"name": "r²SCAN+U+rVV10 (U = 2.5 eV on Fe), with Löwdin's projections of the states", "program": "our DFT code", "known_error": "In our tests on eleven compounds of Cr to Ni, VASP's U, which acts on other orbitals than our DFT code's, gave the d states 1 to 9 points more of the valence edge, in one made the lowest empty state another band's, and moved the d states' centre up by up to 0.4 eV and the anion's p down by up to 0.6 in the five where those were compared, while another choice of orbitals often changes a share by 10 to 60% of itself."}, "notes": ["Our DFT code projects the states on free atoms' orbitals, made orthogonal by Löwdin's method, and our own script averages over energy, so counts and shares are approximate.", "A shell's centre is the mean energy of the middle 80% of its filled states, over all its element's atoms, and its marks are the means around their 10% and 90% points. Its count includes its share of the bonds, so a formally empty shell has one too.", "Energies are from the valence-band top, and states are counted down to −12 eV, or −17 for Rb 4p and Cl 3p. A shell may have gaps between its marks, so its centre is a mean and needn't be a level. Weight in a distant band can pull a mark far out, and the centre too.", "The U lowers the filled states of the shell that it acts on and raises the empty ones, so these figures depend on its size.", "The shares of the highest filled and the lowest empty state are means over any states that are degenerate with them. Those within 0.3 eV can differ, since a flatter band nearby can outweigh that state.", "The rest of the states lies in shells that aren't named, such as most elements' outer s, or in no orbital, as between the atoms. Most metals' empty p shells aren't projected on, so their neighbours' counts and shares take in part of that weight.", "These states are calculated without spin–orbit coupling, which would split Rb 4p.", "The remaining notes are on the crystal's structure and ground state.", "In our tests on five chlorides and bromides, the gap in r²SCAN with a U was up to 1.5 eV too narrow.", "r²SCAN+U+rVV10 can choose the wrong magnetic order, or give one to a crystal that really has none."], "caution": "The crystal's structure or ground state is in some doubt; see the notes after the results.", "values": {"filled_shells": {"Rb 4p": {"electrons_per_atom": 6.0, "centre_eV": -9.39, "lower_mark_eV": -9.4, "upper_mark_eV": -9.3}, "Fe 3d": {"electrons_per_atom": 6.2, "centre_eV": -3.52, "lower_mark_eV": -5.2, "upper_mark_eV": -0.4}, "Cl 3p": {"electrons_per_atom": 5.7, "centre_eV": -2.45, "lower_mark_eV": -4.2, "upper_mark_eV": -1.4}}, "shares_within_0.3_eV_of_the_valence_band_top_percent": {"Fe 3d": 80, "Cl 3p": 19, "the rest": 1}, "shares_within_0.3_eV_of_the_conduction_band_bottom_percent": {"Fe 3d": 88, "Cl 3p": 7, "the rest": 5}, "shares_of_the_highest_filled_state_percent": {"Fe 3d": 78, "Cl 3p": 21, "the rest": 1}, "shares_of_the_lowest_empty_state_percent": {"Fe 3d": 88, "Cl 3p": 6, "the rest": 6}}, "structure": {"cell": {"a": 13.426, "b": 11.569, "c": 7.102, "beta": 103.19}, "sites": [["Rb", "4e", 0, 0.1765, 0.25], ["Na", "4e", 0, 0.5943, 0.25], ["Fe", "8f", 0.2218, 0.1001, 0.7497], ["Cl", "8f", 0.1066, 0.412, 0.13], ["Cl", "8f", 0.144, 0.0344, 0.0045], ["Cl", "8f", 0.1511, 0.2739, 0.6477]], "relaxed_in": "r²SCAN+U+rVV10 (U = 2.5 eV on Fe)", "starting_structure": "a calculated one from the Alexandria database"}, "ground_state": {"method": "r²SCAN+U+rVV10", "program": "our DFT code", "energy_above_hull_meV_per_atom": 55, "magnetic_order": "antiferromagnetic"}, "notes_on_the_results": {"notes": ["The highest energy at which Rb 4p holds most of the states is −9.33 eV, and the next band begins 4.05 eV above that.", "The remaining notes are on the crystal's structure and ground state.", "The electrons with a U may settle in several states, and this is the lowest that a search found in this cell."]}, "run_times": {"this_property": ["Our DFT code, r²SCAN+U+rVV10 single point with density of states (20 atoms, 36 k-points, 392-point k-mesh for the density of states, spin-polarised): 5.6 min on 16 vCPUs (Intel Xeon)."]}}